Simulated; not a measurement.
{"formula": "Y2MgGe2", "space_group": "P4/mbm", "property": "phonon-limited electrical resistivity", "method": {"name": "Harmonic phonons and their coupling to the electrons by linear response in r²SCAN, without spin–orbit coupling, and then the Boltzmann equation, whose result our own script scales to the converged plasma energy", "program": "dft", "known_error": "In our tests it gave 0.35 to 1.6 times the measured resistivities of 37 compounds, and typically 0.85 times."}, "notes": ["The mesh of phonons stands for a supercell 13 Å wide. The electrons' smearing of 0.4 eV, with which the phonons were calculated, can hide a weak charge-density wave. For the sums over the Fermi surface, the phonons and their coupling were interpolated onto a much denser mesh.", "The resistivity that is given without an axis is the inverse of the conductivity's mean over directions, the mean free path is a mean too, and the plasma energy a root mean square.", "In our tests on 20 superconductors, λ in r²SCAN was typically 1.5 times the value inferred from experiment."], "caution": "Some of these results are doubtful; see the notes after them.", "values": {"resistivity_300K_microohm_cm": 33, "resistivity_by_axis_300K_microohm_cm": {"a": 41, "c": 24}, "resistivity_rise_300K_percent_per_K": 0.37, "resistivity_77K_microohm_cm": 4.7, "resistivity_of_8nm_wire_along_best_of_three_axes_300K_microohm_cm": 39, "current_weighted_mean_free_path_300K_nm": 11, "drude_lifetime_300K_fs": 21, "electronic_thermal_conductivity_by_wiedemann_franz_300K_W_per_m_K": 22, "plasma_energy_eV": 2.7, "plasma_energy_by_axis_eV": {"a": 2.3, "c": 3.3}, "root_mean_square_fermi_speed_1e6_m_per_s": 0.51, "states_of_both_spins_at_fermi_level_per_eV_per_atom": 0.24, "electron_phonon_coupling_lambda": 0.19, "transport_electron_phonon_coupling": 0.21, "phonon_energy_below_which_half_of_the_transport_coupling_lies_meV": 19, "phonon_energy_below_which_half_of_the_resistivity_at_77K_lies_meV": 17}, "structure": {"cell": {"a": 7.264, "c": 4.242}, "sites": [["Y", "4g", 0.1781, 0.6781, 0], ["Mg", "2b", 0, 0, 0.5], ["Ge", "4h", 0.3775, 0.8775, 0.5]], "relaxed_in": "r²SCAN", "starting_structure": "a calculated one from the Materials Project"}, "ground_state": {"method": "r²SCAN", "program": "dft", "energy_above_hull_meV_per_atom": 0, "magnetic_order": "none"}, "notes_on_the_results": {"notes": ["The density of states is averaged over much less than 0.1 eV, and a mean over that range differs from it.", "In μΩ cm, the resistivity is 1207 times the transport coupling, λ_tr, over the square of the plasma energy in eV, times 0.95 for how fully 300 K excites the phonons, and times 0.99 for the rest: the current favours the states that scatter least, and the bands change within kT of the Fermi level. The rise with temperature and the value at 77 K are by Ziman's formula, which at 77 K lay 10 to 80% above the full Boltzmann equation in our tests.", "The wire is a square one along c, the best of three directions at right angles, whose walls scatter every electron diffusely. Wires in other directions may differ: in our two tests on cubic metals, they gave up to 7% more in NiAl, and about twice as much in ReO₃.", "The mean free path isn't scaled to the converged plasma energy, and its convergence with the mesh for the Fermi surface wasn't checked. With an eighth of the points on the mesh for the Fermi surface, the resistivity comes out 1% lower, and changes by up to 2% along single directions, and the wire's differs by under 1%. The full mesh's density of states is within 3% of the converged one. The phonons' own mesh wasn't refined. At q = (0.5, 0, 0) and q = (0.5, 0, 0.5) in the reciprocal axes of the cell that is given, where a distortion would double the primitive cell, the phonons are merely interpolated, so an instability there could be missed."]}, "run_times": {"this_property": ["r²SCAN single point, 2 runs (10 atoms): 7 s (48 k-points) and 14 s (384 k-points) on 4 vCPUs.", "r²SCAN relaxation (10 atoms, 225 k-points, 3 steps): 6 s on 16 vCPUs (AMD EPYC).", "r²SCAN DFPT electron–phonon coupling with its ground state, Boltzmann resistivity and Eliashberg equations (10 atoms, 64 k-points, 8-point q-mesh, 1,728-point fine k- and q-mesh): 24 min on 32 vCPUs (AMD EPYC).", "Together these used 13 vCPU-hours."]}}